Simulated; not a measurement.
{"property": "adsorption energy", "adsorbate": "SiMe3(NMe2)", "adsorbate_name": "(dimethylamino)trimethylsilane", "adsorbate_formula": "C5H15NSi", "surface": "amorphous SiO₂ with 4.1 OH per nm²", "series": ["Adsorption of trimethylsilyl compounds, Me3SiX, on amorphous SiO₂ with 4.1 OH per nm², changing the group X", "Adsorption of SiMe3(NMe2) on hydroxylated amorphous oxides, changing the oxide", "Adsorption of SiMe3(NMe2) on hydroxylated SiO₂, changing its form and face", "Adsorption of SiMe3(NMe2) on the metals, nitrides and oxides that meet in selective deposition, changing the surface", "Adsorption of SiMe3(NMe2) on amorphous SiO₂, changing how the surface is ended"], "definition": "The energy of the slab with one adsorbate, less those of the relaxed clean slab and the free adsorbate, so that a negative one means binding. It has no zero-point, thermal or spin–orbit term.", "method": "Plane-wave PAW DFT, with a dipole correction and Gaussian smearing of 0.01 eV, extrapolated to none. r²SCAN+rVV10 relaxed the slabs at a cutoff of 570 eV with the Γ point. rev-vdW-DF2, RPBE-D3, HSE06-D3 and ωB97M-V are self-consistent single points on those structures, at 510 eV (570 for ωB97M-V). D3 is the dftd3 library's, with zero damping for RPBE and Becke–Johnson damping for HSE06. The free adsorbate is in a box, at Γ, relaxed from a conformer that the learned potential OrbMol chose. The DFT code's cutoffs are the middle of a smooth edge, and its single points have its search for lower electronic states. The slab's runs have no spin, and that with the adsorbate was tested for a magnetic state.", "slab": "The slab was cut from a glass that the learned potential PET-MAD-S 1.6 quenched from the melt, and that r²SCAN+rVV10 relaxed to zero stress. Its lower part is held, and the cut bonds there are capped with H or OH. That potential chose which silanols to condense, and annealed the top, and r²SCAN+rVV10 then chose among several forms. Its cell has 60 O, 29 Si and 12 H, and one adsorbate on one side, which is 0.69 per nm².", "search": "The learned potential PET-MAD with D3 and another learned potential proposed poses from 240 starts and 48 further moves. DFT took a few steps in 10 trials, and went on to relax 5. The search was for the whole molecule, and didn't look for its reactions, whose products may lie much lower. Starts were put in contact, so a barrier may lie between the gas and a structure here.", "known_errors": "Against 14 measured energies of small molecules on hydroxylated silica, r²SCAN+rVV10 failed our check. It missed them by 0.51 eV on average (95% of their mean), mostly binding too strongly, and changes between like cases by 0.30 eV (326%). The other methods' errors in the energies were 83% in rev-vdW-DF2, 78% in RPBE-D3, 101% in HSE06-D3 and 93% in ωB97M-V. All but one of those cases set a powder against the best site of a small patch of glass, which has deep hollows and strained Si. They leave out additions across a Si–O bond, by a rule made after the first results. On quartz, the one crystal, r²SCAN+rVV10's error was 5%. None of those adsorbates had Si. In 76 adsorptions of molecules on silicon and, less often, its oxide and nitride, mostly weak ones, the mean differences from our values corrected to CCSD(T) were 8% (0.05 eV) for r²SCAN+rVV10, 10% for rev-vdW-DF2, 12% for ωB97M-V, 15% for RPBE-D3 and 17% for HSE06-D3. In 70 random cases, two searches that were at least as thorough as this one differed by over 0.05 eV in five (by up to 1.2 eV, or about 50%), and in a sixth only one of them found a minimum with the molecule whole. So a lower structure is missed in a few per cent or more. In 25 cases, 1.3 to 2 times the area moved the energy by 0.02 eV on average (1%), and 0.19 at most. In 27 cases on nine crystalline faces, a slab half as thick again moved it by 0.01 eV on average (1%) and 0.08 at most, but on rutile TiO₂(110) the thickness moved it by up to 0.3 eV (12%). ", "notes": ["This is one patch of 1.5 nm² of one glass, whose sites differ from each other and from other patches'. It has strained small rings, and hollows about 5 Å deep.", "The energies here count from a higher, metastable form."], "adsorption_energy_eV": {"r²SCAN+rVV10": -1.08, "rev-vdW-DF2": -1.07, "RPBE-D3": -1.11, "HSE06-D3": -1.16, "ωB97M-V": -1.03}, "agreement": "The 5 functionals agree on the sign. They span 0.13 eV, or 12% of r²SCAN+rVV10's value.", "log10_of_the_desorption_rate_per_s": {"about": "Only an estimate, which takes the binding energy for the barrier. Its prefactor of 1e16 per second is assumed, and could be off by two or three powers of ten. Each 0.1 eV of error in the energy is about another, and r²SCAN+rVV10 mostly binds too strongly, so the true rate is probably higher, and may lie outside the range. A reaction may come first.", "150 °C": {"r²SCAN+rVV10": 3, "range_over_the_functionals": [2, 4]}, "300 °C": {"r²SCAN+rVV10": 7, "range_over_the_functionals": [6, 7]}}, "in_r²SCAN+rVV10": {"geometry": {"about": "A bond here is a distance within 0.4 Å of the sum of two covalent radii, or 0.3 Å with H.", "binding": "No atom of it is within bonding distance of the surface. It accepts 1 hydrogen bond.", "hydrogen_bonds_ang": [{"surface O–H···N": 1.51}], "height_of_its_lowest_C_over_the_outermost_O_ang": -0.69, "its_most_changed_bonds_free_and_adsorbed_ang": {"Si–N": [[1.735, 1.797]], "C–N": [[1.449, 1.472], [1.449, 1.47]], "Si–C": [[1.877, 1.859], [1.869, 1.859], [1.869, 1.866]]}, "largest_move_in_the_slab_but_for_H_ang": {"O": 0.2}, "shortest_distance_to_its_periodic_images_ang": 6.91}, "parts_of_the_energy_eV": {"straining_the_slab": 0.34, "straining_the_adsorbate": 0.09, "joining_the_two_in_those_shapes": -1.51}, "rVV10's_term_within_the_whole_eV": -0.4, "bader_charges_e": {"net_on_the_adsorbate's_atoms": 0.13, "at_its_closest_bonds_before_and_after": {"surface H (which had bonds to 1 O)": [0.62, 0.62], "adsorbate N (which had bonds to 2 C and 1 Si)": [-1.51, -1.44]}}, "dipole_of_the_free_adsorbate_debye": 0.21, "shift_of_the_vacuum_level_on_adsorption_eV": -0.5, "other_relaxed_structures": [{"binding": "No atom of it is within bonding distance of the surface, and it has no ordinary hydrogen bond.", "energy_from_the_same_zero_eV": -0.76}], "structure": {"about": "In Å, from the slab's nearest atom, with z along the outward normal.", "cell_ang": [[12.048, 0.0, 0.0], [-0.184, 12.041, 0.0], [0.0, 0.0, 32.0]], "adsorbate": ["Si 2.55 -1.16 0.38", "C 3.55 0.22 -0.36", "H 3.97 0.89 0.39", "H 4.39 -0.21 -0.91", "H 2.98 0.83 -1.07", "C 3.52 -1.94 1.77", "H 4.48 -2.30 1.38", "H 3.00 -2.79 2.21", "H 3.74 -1.23 2.57", "C 2.07 -2.44 -0.88", "H 1.74 -3.37 -0.42", "H 2.94 -2.67 -1.51", "H 1.27 -2.08 -1.53", "C 0.18 -1.47 1.71", "N 1.02 -0.47 1.02", "C 1.18 0.72 1.86", "H 0.03 -2.33 1.06", "H -0.80 -1.03 1.93", "H 0.63 -1.79 2.65", "H 1.76 1.48 1.33", "H 1.69 0.49 2.81", "H 0.20 1.14 2.09"], "nearest_atoms_of_the_slab": ["H 0.00 0.00 0.00", "O 1.94 2.25 -2.69", "O -0.87 -4.07 -0.56", "O -0.85 0.33 -0.55", "H -0.94 -4.75 0.11", "O 1.68 -0.36 -3.72", "O 1.93 -3.03 -4.16", "O 0.16 2.80 -0.94", "O 2.92 -5.36 -3.09", "O -1.33 -3.12 -2.94", "O 7.22 -2.16 -0.19", "Si 1.15 1.18 -3.64", "Si 1.28 -1.62 -4.69", "H -2.63 -0.08 -0.53", "Si 1.14 3.51 -2.01", "H 7.59 -1.26 -0.29", "Si 1.98 -4.66 -4.22", "O 6.18 -4.21 -1.39", "O -0.34 -1.66 -4.80", "O 7.13 2.31 -0.94", "Si -0.84 1.62 -1.51", "Si -1.79 -4.25 -1.89", "O 2.26 4.55 -1.48", "O 7.07 -2.19 -2.85", "O -0.36 1.22 -3.04"]}}, "orbital_levels_from_the_vacuum_eV": {"about": "A thin slab's edges differ from a thick crystal's, and may be those of either face. An empty level within 1.2 eV of the vacuum is left out.", "r²SCAN+rVV10": {"clean_slab_over_the_whole_zone": {"highest_filled": -8.15, "lowest_empty": -1.94}, "free_adsorbate": {"highest_filled": -4.97}, "with_the_adsorbate_on_the_mesh": {"highest_filled": -6.22, "lowest_empty": -1.43, "shares_of_those_on_the_adsorbate": [0.79, 0.06]}}, "HSE06": {"clean_slab_over_the_whole_zone": {"highest_filled": -9.09, "lowest_empty": -1.75}, "free_adsorbate": {"highest_filled": -5.67}, "with_the_adsorbate_on_the_mesh": {"highest_filled": -6.9, "lowest_empty": -1.22, "shares_of_those_on_the_adsorbate": [0.8, 0.08]}}}, "runs_below": "They are those on the slab with its adsorbate, and any that ran out of memory. The references' had like inputs, and are left out with their warnings. The first steps were stopped after six on purpose, which the DFT code can call a failure.", "run_times": ["relaxations with a learned potential, and not DFT (123 atoms): 49 s on one shared H100.", "search for poses with the learned potential PET-MAD-S 1.6.0 and D3 (123 atoms): 1,862 s on 16 vCPUs (AMD EPYC).", "r²SCAN+rVV10 first steps from several poses in the DFT code, 3 runs (123 atoms): 157 to 330 s each on 8 vCPUs (AMD EPYC).", "r²SCAN+rVV10 relaxation, 5 runs (123 atoms): 130 to 204 s each on 8 vCPUs (AMD EPYC).", "r²SCAN+rVV10 single point, 3 runs (123 atoms): 77 to 157 s each on 8 vCPUs (AMD EPYC).", "rev-vdW-DF2 and RPBE single points (123 atoms): 29 s on 8 vCPUs (AMD EPYC).", "HSE06 single point (123 atoms): 14 s on one H200.", "ωB97M-V single point (123 atoms): 29 s on one H200."]}